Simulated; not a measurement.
{"formula": "NiAu5", "space_group": "Cmmm", "property": "plasma frequency and Fermi velocity", "method": {"name": "r²SCAN", "program": "The DFT code and BoltzTraP2 26.3.1", "known_error": "In our tests on 28 metals, its plasma frequencies missed the measured ones by 13% in the median and were mostly too high, most of all in the magnets Fe and FeSn, at 1.7 and 2.6 times the measured."}, "notes": ["BoltzTraP2 interpolated the bands from 2076 irreducible k-points. The sums over the Fermi surface are at 300 K, without spin–orbit coupling. The plasma frequency is Drude's, unscreened. All electrons are taken to have one mean free path λ, which isn't calculated. Correlations that make electrons heavier are left out.", "These are the figures of the magnetic order that is given, and can change much with that order."], "caution": "The crystal's structure or ground state is in some doubt; see the notes after the results.", "structure": {"cell": {"a": 4.084, "b": 12.153, "c": 3.965}, "sites": [["Ni", "2a", 0, 0, 0], ["Au", "2c", 0.5, 0, 0.5], ["Au", "4i", 0, 0.3376, 0], ["Au", "4j", 0, 0.1598, 0.5]], "relaxed_in": "r²SCAN", "starting_structure": "a calculated one from the Alexandria database"}, "values": {"plasma_frequency_eV": 4.91, "rms_fermi_velocity_1e5_m_per_s": 5.78, "resistivity_times_mean_free_path_1e-16_ohm_m2": 13.2, "lowest_plasma_frequency_eV": 4.52, "highest_plasma_frequency_eV": 5.32, "resistivity_times_mean_free_path_along_best_axis_1e-16_ohm_m2": 12.6, "resistivity_times_mean_free_path_along_worst_axis_1e-16_ohm_m2": 14.6}, "ground_state": {"method": "r²SCAN", "program": "dft", "energy_above_hull_meV_per_atom": 66, "magnetic_order": "antiferromagnetic", "kind_of_order_is_decided_in_this_method": false}, "notes_on_the_results": {"notes": ["The plasma frequency is 5.32 eV along a, 4.85 along c and 4.52 along b, with a root mean square of 4.91. On their own k-mesh, these sums have 0.45 states per eV and atom at the Fermi level.", "The resistivity times λ is 12.6 × 10⁻¹⁶ Ω m² along a, 12.7 along c and 14.6 along b, with a harmonic mean of 13.2.", "The remaining notes are on the crystal's structure and ground state.", "The magnetic order is undecided, since the lowest states are too close to rank with confidence. Only some starts reach its moments, and DFT often gives such a metal moments that the real one lacks, so this one's may not be real."]}, "run_times": {"this_property": ["r²SCAN single point with band energies, 12 runs (12 atoms, 486 k-points, spin-polarised): from 47 s (bands at 415 k-points) to 2.7 min (bands at 320 k-points) on 16 vCPUs, summing to 19 min.", "BoltzTraP2, band interpolation and Boltzmann transport, 4 runs (12 atoms, 18 bands): from 15 s (109 irreducible k-points) to 35 s (2,076 irreducible k-points) on 4 vCPUs (Intel Xeon), summing to 90 s.", "Together these used 5.2 vCPU-hours."]}}